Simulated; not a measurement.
{"formula": "PuHCl", "space_group": "R-3m", "property": "magnetic ground state among collinear orders", "method": {"name": "r²SCAN+rVV10", "program": "dft", "known_error": "On compounds of Ce, Yb and the actinides in our tests, it told rightly whether a magnet has a net moment or is an antiferromagnet in 29 of 41, and gave moments to 30 of 43 that have no magnetic order."}, "notes": ["The moments are spins alone, and a site's is that within a sphere whose radius is about 0.4 of its atom's shortest bond.", "The values with spin–orbit coupling rest on a further run, with no atom moved and the spins started along c. All the others leave it out. A small change in an actinide's spin doesn't show that the coupling matters little.", "A partly filled 5f shell has several states in r²SCAN, and a calculation can end in one that is up to 0.1 eV per atom above the lowest, with another gap and another ranking of the magnetic orders.", "The moments on plutonium are the spins alone, without the orbital moment, which opposes the spin and is usually as large or larger. The real moments on plutonium, and their order, may be quite different, or they may vanish. With five 5f electrons plutonium's real moment is about 1 μB at most, and with six it is zero, so a larger spin here doesn't mean a larger real moment.", "The fillings of the 5f orbitals in these states weren't compared, so some of the difference between them may not be a coupling of the spins.", "r²SCAN puts the filled 5f levels of plutonium too high and the empty ones too low, so the real gap may be much wider than r²SCAN's."], "caution": "Some of these results are doubtful; see the notes after them.", "structure": {"cell": {"a": 3.857, "c": 27.849}, "sites": [["Pu", "6c", 0, 0, 0.1144], ["H", "6c", 0, 0, 0.196], ["Cl", "6c", 0, 0, 0.3852]], "relaxed_in": "r²SCAN+rVV10", "starting_structure": "a calculated one, made by putting other elements into a structure from the Materials Project or the Crystallography Open Database and relaxing it with the learned potential PET-OMat"}, "values": {"magnetic_order": "antiferromagnetic", "kind_of_order_is_decided_in_this_method": true, "net_moment_μB_per_formula_unit": 0.0, "site_moments_μB": {"Pu": [4.45, -4.45]}, "with_spin_orbit": {"sizes_of_spin_moments_μB": {"Pu": 4.25}}, "without_it_on_the_same_k_points": {"sizes_of_spin_moments_μB": {"Pu": 4.45}}, "list_of_orders": [{"order": "spins opposed in all of the Pu–Pu pairs at 3.72 Å and none at 6.22 Å", "energy_meV_per_magnetic_atom": -79}, {"order": "the ground state's order (spins opposed in all of the Pu–Pu pairs at 3.72 Å and all at 6.22 Å)", "energy_meV_per_magnetic_atom": -79}, {"order": "spins opposed in 1/3 of the Pu–Pu pairs at 3.72 Å and all at 6.22 Å", "energy_meV_per_magnetic_atom": -43}, {"order": "spins opposed in 1/3 of the Pu–Pu pairs at 3.72 Å and none at 6.22 Å", "energy_meV_per_magnetic_atom": -43}, {"order": "parallel spins", "energy_meV_per_magnetic_atom": 0}]}, "ground_state": {"method": "r²SCAN+rVV10", "program": "dft", "energy_above_hull_meV_per_atom": 40}, "notes_on_the_results": {"notes": ["By their coarse meshes of k-points, the list's energies can be several meV off.", "Spins are opposed in all of the Pu–Pu pairs at 3.66 Å and in none at 3.86 Å. The spins form alternating (001) layers, 2.9 to 6.4 Å apart.", "This is the lowest state found from eight collinear starts. The list's distances and energies, per Pu, are from rougher runs with fewer k-points, on the structure relaxed from parallel spins. With the two compared states relaxed and with the full k-points, this state lies 102 meV per Pu below parallel spins. The order that is lowest in the list has no final run to set against this one, so the pattern of the opposed spins is in doubt. The list leaves out further states, from 0.0 up. In the list, the states at −43 and 0 are metals."]}}